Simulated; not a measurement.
{"formula": "Cs3MgBr6", "space_group": "Cmc2_1", "property": "electric field gradients and quadrupole couplings", "method": {"name": "r²SCAN+rVV10", "program": "dft", "known_error": "In our tests on 74 crystals, 83 quadrupole couplings of various elements lay typically 10% from the measured ones, and within 25% four times in five, though small ones can be far off."}, "notes": ["The gradients are for atoms at rest. Vzz is the tensor's principal value of largest size. A coupling is the size of eQVzz/h, for the isotope's tabulated quadrupole moment Q (Stone, IAEA, INDC(NDS)-0833, 2021). A site's number counts its element's sites in the structure's order."], "caution": "Some of these results are doubtful; see the notes after them.", "values": {"sites": {"Cs1": {"Vzz_1e21_V_per_m2": -6.17, "asymmetry": 0.75, "isotope": "133Cs", "quadrupole_coupling_size_MHz": 0.511, "highest_NQR_line_MHz": 0.103}, "Cs2": {"Vzz_1e21_V_per_m2": -8.58, "asymmetry": 0.47, "isotope": "133Cs", "quadrupole_coupling_size_MHz": 0.712, "highest_NQR_line_MHz": 0.149}, "Mg": {"Vzz_1e21_V_per_m2": 0.91, "asymmetry": 0.09, "isotope": "25Mg", "quadrupole_coupling_size_MHz": 4.38, "highest_NQR_line_MHz": 1.31}, "Br1": {"Vzz_1e21_V_per_m2": 12.6, "asymmetry": 0.11, "Vzz_axis": "along c (towards a neighbouring Mg)", "isotope": "79Br", "quadrupole_coupling_size_MHz": 94.2, "highest_NQR_line_MHz": 47.2}, "Br2": {"Vzz_1e21_V_per_m2": 10.9, "asymmetry": 0.79, "Vzz_axis": "towards a neighbouring Mg", "isotope": "79Br", "quadrupole_coupling_size_MHz": 81.1, "highest_NQR_line_MHz": 44.6}, "Br3": {"Vzz_1e21_V_per_m2": 12.1, "asymmetry": 0.59, "Vzz_axis": "towards a neighbouring Mg", "isotope": "79Br", "quadrupole_coupling_size_MHz": 90.7, "highest_NQR_line_MHz": 47.9}, "Br4": {"Vzz_1e21_V_per_m2": 49.9, "asymmetry": 0.03, "Vzz_axis": "along c (towards a neighbouring Br)", "isotope": "79Br", "quadrupole_coupling_size_MHz": 373, "highest_NQR_line_MHz": 186}}}, "structure": {"cell": {"a": 15.378, "b": 19.381, "c": 5.851}, "sites": [["Cs", "4a", 0, 0.1175, 0], ["Cs", "8b", 0.183, 0.3835, 0.0279], ["Mg", "4a", 0, 0.2942, 0.5576], ["Br", "4a", 0, 0.2892, 0.1274], ["Br", "4a", 0, 0.4217, 0.6199], ["Br", "8b", 0.1398, 0.2325, 0.6351], ["Br", "8b", 0.1582, 0.0012, 0.2649]], "relaxed_in": "r²SCAN+rVV10", "starting_structure": "a calculated one from the Alexandria database"}, "ground_state": {"method": "r²SCAN+rVV10", "program": "dft", "energy_above_hull_meV_per_atom": 105, "magnetic_order": "none"}, "notes_on_the_results": {"notes": ["By Löwdin's projections, Br1's p orbital along the axis of Vzz holds 1.84 electrons, and the two across it 1.86 each on average; Br3's p orbital along the axis of Vzz holds 1.82 electrons, and the two across it 1.89 each on average; Br4's p orbital along the axis of Vzz holds 1.46 electrons, and the two across it 1.88 each on average. These counts move charge from anions to cations, so they compare only between sites with like neighbours, and to about 0.03 electron. In our tests such counts followed large changes of a gradient, but not always those of about 10%.", "At Cs1, Cs2 and Mg, a coarser mesh of k-points may change the gradient by up to a quarter, or by 0.04 × 10²¹ V/m² where it is small.", "The remaining notes are on the crystal's structure and ground state.", "In our runs, under 1% of the halogen-rich crystals that began from a measured structure were metals without moments. So the real crystal may distort, split its valences or take moments, and have a gap, though HSE06 seldom opened one in such a metal's own structure."]}, "run_times": {"this_property": ["r²SCAN+rVV10 single point with electric field gradients, 2 runs (20 atoms): 40 s (120 k-points) and 76 s (288 k-points) on 16 vCPUs (Intel Xeon).", "r²SCAN+rVV10 single point (20 atoms, 120 k-points): 23 s on 16 vCPUs (AMD EPYC).", "Together these used 37 vCPU-minutes."]}}